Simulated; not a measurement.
{"formula": "RbPu(AsO4)2", "space_group": "C2/m", "property": "relaxed structure and formation energy", "method": {"name": "r²SCAN+U (U = 1 eV on Pu)", "program": "dft", "known_error": "On 18 oxides and halides of Np and Pu in our tests, each left out of the fit of its elements' energies, it missed measured formation enthalpies by 0.04 eV per atom on average, but, partly against estimated enthalpies, it put some halides 0.05 to 0.27 too low."}, "notes": ["A learned potential took the relaxation's first steps, and DFT finished it. No distortion of lower symmetry was looked for, except any that an order of spins or orbitals brings, so the crystal may be unstable against one.", "The values with spin–orbit coupling rest on a further run, with no atom moved and the spins started along c. All the others leave it out.", "The hull is built from a list of measured and predicted phases of these elements, in the same method. Most of those were relaxed by a learned potential and then loosely by DFT, which in a few left the potential's cell as it was.", "The energies of the metals with a U, and of O₂, F₂ and Cl₂, each have a shift that is fitted to measured formation enthalpies.", "The density takes Pu's mass number as 244.", "A label such as O1 counts that element's sites, in the structure's order.", "The formation energy is relative to bcc Rb, Pu's fitted energy, black As (not its usual form) and O₂'s fitted energy.", "Our list of phases has no other structure of this formula, so none was compared.", "The moments on plutonium are the spins alone, without the orbital moment, which opposes the spin and is usually as large or larger. The real moments on plutonium, and their order, may be quite different, or they may vanish.", "Plutonium has no stable isotope, so this crystal is radioactive.", "The formation energy isn't corrected for spin–orbit coupling.", "In our tests on NpO₂ and PuO₂, the gap in r²SCAN+U was 0.9 to 1.4 eV too narrow (against the measured gaps in McCleskey et al., J. Appl. Phys. 113, 013515, 2013).", "r²SCAN+U can choose the wrong magnetic order, or give one to a crystal that really has none."], "caution": "Some of these results are doubtful; see the notes after them.", "values": {"formation_energy_eV_per_atom": -1.975, "energy_above_hull_meV_per_atom": 62, "band_gap_eV": 1.48, "gap_is_direct": false, "least_direct_gap_eV": 1.52, "density_g_per_cm3": 4.63, "volume_Å3_per_atom": 18.15, "magnetic_order": "ferromagnetic", "kind_of_order_is_decided_in_this_method": false, "net_moment_μB_per_formula_unit": 3.0, "band_gap_with_spin_orbit_eV": 1.46, "dimensions_of_bonding": 3, "is_polar": false, "nearest_neighbours_Å": {"As–O": 1.63, "Pu–O": 2.12, "Rb–O": 3.26}, "neighbours": {"Rb": "10 O (4 at 3.26, 2 at 3.41 and 4 at 3.44 Å)", "Pu": "6 O (2 at 2.12 and 4 at 2.14 Å) [PuO₆ octahedron]", "As": "4 O (1 at 1.63, 1 at 1.71 and 2 at 1.72 Å) [AsO₄ tetrahedron, angles 103 to 117°]", "O1": "1 As at 1.71 Å and 1 Pu at 2.12 Å", "O2": "1 As at 1.63 Å and 3 Rb (2 at 3.26 and 1 at 3.41 Å)", "O3": "1 As at 1.72 Å, 1 Pu at 2.14 Å and 1 Rb at 3.44 Å"}, "shortest_distances_of_other_pairs_Å": {"Rb–As": 3.61}, "lowest_mixture_of_other_formulas": [{"formula": "Pu2O(AsO4)2", "space_group": "C222_1", "share_of_atoms": 0.542, "formation_energy_eV_per_atom": -2.411, "structure_is_by_analogy": true}, {"formula": "RbAsO3", "space_group": "P2_1/c", "share_of_atoms": 0.417, "formation_energy_eV_per_atom": -1.754, "structure_is_from": "Alexandria"}, {"formula": "O2", "share_of_atoms": 0.042}], "energy_above_that_mixture_meV_per_atom": 62}, "structure": {"cell": {"a": 9.021, "b": 5.671, "c": 8.876, "beta": 106.43}, "sites": [["Rb", "2a", 0, 0, 0], ["Pu", "2d", 0, 0.5, 0.5], ["As", "4i", 0.2068, 0, 0.7056], ["O", "4i", 0.283, 0, 0.5495], ["O", "4i", 0.3275, 0, 0.8811], ["O", "8j", 0.0832, 0.2365, 0.6761]], "relaxed_in": "r²SCAN+U (U = 1 eV on Pu)", "before_relaxation": {"source": "a calculated one from the Alexandria database", "space_group": "R-3m", "cell": {"a": 5.74, "c": 27.007}, "sites": [["Rb", "3a", 0, 0, 0], ["Pu", "3b", 0, 0, 0.5], ["As", "6c", 0, 0, 0.238], ["O", "6c", 0, 0, 0.2996], ["O", "18h", 0.1616, 0.8384, 0.2136]]}}, "notes_on_the_results": {"notes": ["The crystal's relaxation moved far from the starting structure.", "The crystal's relaxation began in space group R-3m with 12 atoms in the primitive cell, and didn't keep that symmetry.", "Through its 6 O, Pu shares corners with 6 As. Through its 4 O, As shares corners with 3 Pu. That count leaves out Rb.", "The magnetic order is undecided, since the lowest states are too close to rank with confidence.", "Occupations of the f shells' natural orbitals, out of 1 for each spin, with U = 1 eV on Pu: Pu, majority 0.99, 0.98 × 2, 0.32, 0.29, 0.28, 0.03 and minority 0.20, 0.18 × 2, 0.08, 0.07, 0.05, 0.00. These 5f orbitals are found without spin–orbit coupling, which would mix them, so the real states are combinations of them.", "The electrons with a U may settle in several states, and this is the lowest that a search found in this cell. The orbitals with a U have less symmetry than the starting structure, and the atoms were free to follow. An order of f orbitals can distort a crystal far more here than it really does.", "The band gap is indirect, from Γ to a point near k = (0, 0.5, 0). Both edges of the gap belong to the majority spin. The least direct gap within one spin lies at Γ. Here k is in the reciprocal axes of the conventional cell."]}, "run_times": {"relaxation_and_ground_state": ["The learned potential PET-OMat, first guess at the structure, which DFT may not use (12 atoms): 15 s on 4 vCPUs (Intel Xeon).", "r²SCAN+U single point, 19 runs (12 atoms): from 21 s (30 k-points, spin-polarised, light settings) to 1.8 min (32 k-points, spin-polarised) on 4 vCPUs, summing to 17 min.", "r²SCAN+U single point, 15 runs (spin-polarised): from 14 s (24 atoms, 24 k-points, light settings) to 1.7 min (48 atoms, 18 k-points, light settings) on 16 vCPUs, summing to 8.4 min.", "r²SCAN+U search for the lowest filling of the orbitals, 3 runs (12 atoms, spin-polarised, light settings): from 28 s to 2.9 min (both of those: 15 k-points) on 4 vCPUs, summing to 5.4 min.", "r²SCAN+U relaxation (12 atoms, 32 k-points, spin-polarised, 22 steps): 15 min on 4 vCPUs (Intel Xeon).", "r²SCAN+U relaxation, 3 runs (12 atoms, spin-polarised): from 16 s (48 k-points, 2 steps) to 2.9 min (60 k-points, 14 steps) on 16 vCPUs, summing to 3.7 min.", "r²SCAN+U single point with band energies, 2 runs (12 atoms, 196 k-points, spin-polarised): 17 s (bands at 80 k-points) and 33 s (bands at 13 k-points) on 16 vCPUs.", "r²SCAN+U single point with band energies (12 atoms, 30 k-points, bands at 13 k-points, spin-polarised): 46 s on 4 vCPUs (Intel Xeon).", "r²SCAN+U+SOC single point with band energies (12 atoms, 30 k-points, bands at 13 k-points): 74 s on 16 vCPUs (Intel Xeon).", "Together these used 6.3 vCPU-hours."]}}